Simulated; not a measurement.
{"formula": "KTlMn2Cl6", "space_group": "C2/c", "property": "electric field gradients and quadrupole couplings", "method": {"name": "r²SCAN+U+rVV10 (U = 1.7 eV on Mn)", "program": "dft", "known_error": "In our tests on 74 crystals, none a known magnet or with a U, 83 quadrupole couplings lay typically 10% from the measured ones, but small ones can be far off, and in four salts with nearly degenerate d orbitals Fe's Mössbauer splittings were mostly 1.6 to 3 times too large."}, "notes": ["The gradients are for atoms at rest. Vzz is the tensor's principal value of largest size. A coupling is the size of eQVzz/h, for the isotope's tabulated quadrupole moment Q (Stone, IAEA, INDC(NDS)-0833, 2021). A site's number counts its element's sites in the structure's order.", "Spin–orbit coupling is left out, which can move the gradients at and beside Tl. In our tests it moved some heavy elements' by next to nothing, and Bi's in Bi₂Se₃ by over half.", "We haven't compared a gradient at Tl with measurement, so the known error doesn't cover it.", "The gradients are those of the magnetic state, whose order, uneven filling of the orbitals or slight distortion can give a site a gradient or an asymmetry that the structure's symmetry forbids. Where it makes a site's atoms differ, the largest is given. An NQR line leaves out the hyperfine field of that order, which would split it.", "The remaining notes are on the crystal's structure and ground state.", "In our tests on five chlorides and bromides, the gap in r²SCAN with a U was up to 1.5 eV too narrow.", "With spin–orbit coupling a gap in r²SCAN+U+rVV10 is usually too narrow, so it needn't be nearer the real one than the gap without.", "r²SCAN+U+rVV10 can choose the wrong magnetic order, or give one to a crystal that really has none."], "caution": "Some of these results are doubtful; see the notes after them.", "structure": {"cell": {"a": 14.306, "b": 11.236, "c": 7.475, "beta": 104.71}, "sites": [["K", "4e", 0, 0.1043, 0.25], ["Tl", "4e", 0, 0.6788, 0.25], ["Mn", "8f", 0.2211, 0.4062, 0.2292], ["Cl", "8f", 0.1119, 0.1063, 0.6477], ["Cl", "8f", 0.153, 0.2253, 0.1102], ["Cl", "8f", 0.1507, 0.4503, 0.4894]], "relaxed_in": "r²SCAN+U+rVV10 (U = 1.7 eV on Mn)", "starting_structure": "a calculated one from the Alexandria database"}, "values": {"sites": {"K": {"Vzz_1e21_V_per_m2": 1.12, "asymmetry": 0.95, "isotope": "39K", "quadrupole_coupling_size_MHz": 1.64, "highest_NQR_line_MHz": 0.933}, "Tl": {"Vzz_1e21_V_per_m2": 5.9, "asymmetry": 0.01}, "Mn": {"Vzz_1e21_V_per_m2": -3.31, "asymmetry": 0.9, "isotope": "55Mn", "quadrupole_coupling_size_MHz": 26.4, "highest_NQR_line_MHz": 7.1}, "Cl1": {"Vzz_1e21_V_per_m2": 7.47, "asymmetry": 0.22, "Vzz_axis": "towards a neighbouring Mn", "isotope": "35Cl", "quadrupole_coupling_size_MHz": 14.8, "highest_NQR_line_MHz": 7.44}, "Cl2": {"Vzz_1e21_V_per_m2": 6.2, "asymmetry": 0.51, "Vzz_axis": "towards a neighbouring Mn", "isotope": "35Cl", "quadrupole_coupling_size_MHz": 12.2, "highest_NQR_line_MHz": 6.38}, "Cl3": {"Vzz_1e21_V_per_m2": 7.76, "asymmetry": 0.74, "Vzz_axis": "at 30° to its shortest bond (to Mn)", "isotope": "35Cl", "quadrupole_coupling_size_MHz": 15.3, "highest_NQR_line_MHz": 8.34}}}, "ground_state": {"method": "r²SCAN+U+rVV10", "program": "dft", "energy_above_hull_meV_per_atom": 90, "magnetic_order": "antiferromagnetic"}, "notes_on_the_results": {"notes": ["By Löwdin's projections, Cl1's p orbital along the axis of Vzz holds 1.81 electrons, and the two across it 1.92 each on average; Cl2's p orbital along the axis of Vzz holds 1.83 electrons, and the two across it 1.91 each on average; Cl3's p orbital along the axis of Vzz holds 1.81 electrons, and the two across it 1.90 each on average. These counts move charge from anions to cations, so they compare only between sites with like neighbours, and to about 0.03 electron. In our tests an imbalance of under 0.2 electron followed the gradient poorly.", "Where the asymmetry is near 1, Vzz's sign and axis say little.", "The remaining notes are on the crystal's structure and ground state.", "The crystal's relaxation moved far from the starting structure."]}, "run_times": {"this_property": ["r²SCAN+U+rVV10 single point with electric field gradients (20 atoms, 75 k-points, spin-polarised): 96 s on 16 vCPUs (Intel Xeon).", "r²SCAN+U+rVV10 single point (20 atoms, 75 k-points, spin-polarised): 84 s on 16 vCPUs (Intel Xeon).", "Together these used 48 vCPU-minutes."]}}